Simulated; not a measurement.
{"formula": "Cu2HgMnSe4", "space_group": "I-42m", "property": "plasma frequency and Fermi velocity", "method": {"name": "r²SCAN", "program": "The DFT code and BoltzTraP2 26.3.1", "known_error": "In our tests on 28 metals, its plasma frequencies missed the measured ones by 13% in the median and were mostly too high, most of all in the magnets Fe and FeSn, at 1.7 and 2.6 times the measured."}, "notes": ["BoltzTraP2 interpolated the bands from 3564 irreducible k-points. The sums over the Fermi surface are at 300 K, without spin–orbit coupling. The plasma frequency is Drude's, unscreened. All electrons are taken to have one mean free path λ, which isn't calculated. Correlations that make electrons heavier are left out.", "These are the figures of the magnetic order that is given, and can change much with that order.", "The remaining notes are on the crystal's structure and ground state.", "Without a U, r²SCAN can turn an insulating sulfide or selenide with moments into a metal, as r²SCAN did GaV₄S₈ in our tests, though most such metals had no gap in HSE06 either.", "r²SCAN can give a metal moments that are too large, or that the real one lacks, and can choose the wrong order."], "values": {"plasma_frequency_eV": 2.41, "rms_fermi_velocity_1e5_m_per_s": 3.72, "resistivity_times_mean_free_path_1e-16_ohm_m2": 34.7, "lowest_plasma_frequency_eV": 2.38, "highest_plasma_frequency_eV": 2.43, "resistivity_times_mean_free_path_along_best_axis_1e-16_ohm_m2": 33.3, "resistivity_times_mean_free_path_along_worst_axis_1e-16_ohm_m2": 37.9, "spin_polarisation_of_current_percent": 100}, "structure": {"cell": {"a": 5.704, "c": 11.361}, "sites": [["Cu", "4d", 0, 0.5, 0.25], ["Hg", "2a", 0, 0, 0], ["Mn", "2b", 0, 0, 0.5], ["Se", "8i", 0.2319, 0.2319, 0.362]], "relaxed_in": "r²SCAN", "starting_structure": "a calculated one from the Alexandria database"}, "ground_state": {"method": "r²SCAN", "program": "dft", "energy_above_hull_meV_per_atom": 40, "magnetic_order": "ferrimagnetic"}, "notes_on_the_results": {"notes": ["The plasma frequency is 2.43 eV in the ab plane and 2.38 along c, with a root mean square of 2.41.", "The resistivity times λ is 33.3 × 10⁻¹⁶ Ω m² in the ab plane and 37.9 along c, with a harmonic mean of 34.7.", "The mean plasma frequency is 2.41 eV for the majority spin and 0.01 eV for the minority spin, which add in squares. In these sums the two spins have 0.37 and 0.00 states per eV and atom. With one relaxation time, the current's spin polarisation is 100%, in favour of the majority spin."]}, "run_times": {"this_property": ["r²SCAN single point with band energies, 14 runs (8 atoms, 432 k-points, spin-polarised): from 48 s (bands at 79 k-points) to 2.2 min (bands at 713 k-points) on 16 vCPUs, summing to 23 min.", "BoltzTraP2, band interpolation and Boltzmann transport, 4 runs (8 atoms, 9 bands): from 5 s (79 irreducible k-points) to 13 s (1,229 irreducible k-points) on 4 vCPUs, summing to 29 s.", "BoltzTraP2, band interpolation and Boltzmann transport (8 atoms, 9 bands, 3,564 irreducible k-points): 42 s on 32 vCPUs (AMD EPYC).", "Together these used 6.4 vCPU-hours."]}}